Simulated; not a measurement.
{"formula": "C6H6N2O4", "space_group": "Pc", "property": "refractive index and optical absorption", "method": {"name": "r²SCAN+rVV10 by independent particles, moved to HSE06's gap, without excitons, local fields, phonons or spin–orbit coupling", "program": "dft", "known_error": "In our tests on three crystals of molecules or rare-gas atoms the refractive index was 6 to 9% too high, partly because their relaxed cells are denser than the measured ones."}, "notes": ["Local fields, which are strong in a molecule or a molecular ion, would lower the index most along its bonds, and can halve the birefringence, though they hardly changed a carbonate's.", "The onsets rest on HSE06's gap, which is too narrow in such crystals, and leave out excitons, which lower a real edge and so take back much of that error, or reverse it. In our two tests, that gap lay 0.3 and 0.4 eV above the measured edge of absorption.", "Coordinates of k are in the reciprocal axes of the conventional cell.", "The remaining notes are on the crystal's structure and ground state.", "In a crystal of molecules, the gap in r²SCAN+rVV10 was typically 35 to 45% narrower than by G₀W₀ in our tests."], "values": {"refractive_index_at_long_wavelengths": 1.73, "electronic_permittivity": 2.99, "refractive_index_at_589_nm": 1.77, "refractive_index_at_589_nm_by_polarisation": {"at 6° from a": 1.69, "along b": 1.69, "nearly perpendicular to the ab plane": 1.91}, "birefringence_at_long_wavelengths": 0.192, "birefringence_at_589_nm": 0.224, "abbe_number": 27, "onset_of_direct_absorption_at_1_per_μm_eV": 4.82, "onset_above_band_gap_eV": 0.08, "onset_of_direct_absorption_at_10_per_μm_eV": 4.82, "direct_absorption_at_589_nm_per_μm": 0, "efficiency_of_an_ideal_solar_cell_0.5_μm_thick_by_direct_absorption_percent": 0.0}, "structure": {"cell": {"a": 5.037, "b": 4.461, "c": 14.719, "beta": 106.22}, "sites": [["C", "2a", 0, 0.0104, 0], ["C", "2a", 0.1153, 0.0529, 0.8521], ["C", "2a", 0.2639, 0.1248, 0.0685], ["C", "2a", 0.6927, 0.4801, 0.7884], ["C", "2a", 0.742, 0.3508, 0.8747], ["C", "2a", 0.8556, 0.3917, 0.7279], ["H", "2a", 0.0219, 0.2316, 0.496], ["H", "2a", 0.1778, 0.1196, 0.7215], ["H", "2a", 0.5565, 0.4166, 0.0892], ["H", "2a", 0.5331, 0.3529, 0.2654], ["H", "2a", 0.6218, 0.4076, 0.9229], ["H", "2a", 0.8271, 0.0567, 0.0289], ["O", "2a", 0.3028, 0.1273, 0.381], ["O", "2a", 0.361, 0.0032, 0.1451], ["O", "2a", 0.3744, 0.3565, 0.039], ["O", "2a", 0.8322, 0.4864, 0.646], ["N", "2a", 0.0577, 0.1838, 0.7646], ["N", "2a", 0.9434, 0.1412, 0.9063]], "relaxed_in": "r²SCAN+rVV10", "starting_structure": "a measured one from the Crystallography Open Database"}, "ground_state": {"method": "r²SCAN+rVV10", "program": "dft", "energy_above_hull_meV_per_atom": 148, "magnetic_order": "none"}, "notes_on_the_results": {"notes": ["Every transition is moved up by 0.90 eV, which makes the least direct gap 4.82 eV, as in HSE06. The band gap in HSE06 is 4.74 eV, and without phonons nothing is absorbed between the two.", "The transition across r²SCAN+rVV10's least direct gap, at the zone-boundary point k = (0.5, 0.5, 0), is weak: its Kane energy 2|p|²/m is 0.36 eV, as a mean over polarisations. The first transition at that point whose mean Kane energy is 1 eV or more lies 0.04 eV higher. But absorption is strong just above that gap, so the transition across the least direct gap doesn't describe the edge.", "Up to 12 eV, the mean ε₂, smoothed by 0.1 eV, has 5 peaks, of which the lowest in energy and the most prominent are 6.0 at 5.0 eV, 3.8 at 6.3 eV, 2.9 at 7.5 eV and 1.3 at 9.9 eV.", "The remaining notes are on the crystal's structure and ground state.", "Its volume ends 6% smaller than in the measured structure from which it began. The calculation leaves out thermal and zero-point expansion."]}, "run_times": {"this_property": ["HSE06 single point with band energies (36 atoms, 18 k-points, bands at 8 k-points): 23 s on 16 vCPUs (AMD EPYC).", "r²SCAN+rVV10 single point with independent-particle optics (36 atoms, 60 k-points, 30-point k-mesh for the optics, 146 bands, k·p interpolation between the k-points): 19 s on 16 vCPUs (AMD EPYC).", "r²SCAN+rVV10 single point with independent-particle optics (36 atoms, 60 k-points, 1 k-point for the optics, 53 empty bands): 21 s on 16 vCPUs (AMD EPYC).", "Together these used 17 vCPU-minutes."]}}